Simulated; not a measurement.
{"formula": "CrAsTe", "space_group": "Pca2_1", "property": "effective masses", "method": {"name": "r²SCAN without spin–orbit coupling or phonons, as the bare bands' conductivity masses, averaged over each edge's carriers at 300 K", "program": "The DFT code and BoltzTraP2 26.3.1", "known_error": "We have no test on magnets, whose masses depend strongly on the functional."}, "notes": ["A carrier's mass is the harmonic mean over directions.", "The distance to the next band is the least at one k-point, among the states within 0.1 eV of the edge.", "A density-of-states mass is that of one band with both spins which would hold as many carriers.", "The moments are held in their order, which a real crystal may have lost at 300 K. Another order, even of nearly the same energy, can halve or double a heavy mass.", "Coordinates of k are in the reciprocal axes of the conventional cell.", "The remaining notes are on the crystal's structure and ground state.", "r²SCAN can choose the wrong magnetic order, or give one to a crystal that really has none."], "caution": "The crystal's structure or ground state is in some doubt; see the notes after the results.", "values": {"electron_mass_mₑ": 1.2, "electron_masses_by_direction_mₑ": {"along c": 1.2, "along b": 1.2, "along a": 1.3}, "electron_density_of_states_mass_mₑ": 1.4, "effective_density_of_conduction_states_at_300_K_per_cm3": 4.2e+19, "conduction_bottom_at": "near k = (0, 0.06, 0)", "distance_to_the_next_conduction_band_of_its_spin_eV": 0.0, "distance_to_the_conduction_bottom_of_the_other_spin_eV": 0.54, "hole_mass_mₑ": 0.36, "hole_masses_by_direction_mₑ": {"along b": 0.28, "along a": 0.35, "along c": 0.53}, "hole_density_of_states_mass_mₑ": 0.71, "effective_density_of_valence_states_at_300_K_per_cm3": 1.5e+19, "valence_top_at": "near k = (0.38, 0.36, 0)", "distance_to_the_next_valence_band_of_its_spin_eV": 0.19, "distance_to_the_valence_top_of_the_other_spin_eV": 0.16}, "structure": {"cell": {"a": 6.395, "b": 6.403, "c": 6.397}, "sites": [["Cr", "4a", 0.0135, 0.2297, 0], ["As", "4a", 0.122, 0.1236, 0.3723], ["Te", "4a", 0.1136, 0.6401, 0.1087]], "relaxed_in": "r²SCAN", "starting_structure": "a calculated one from the Alexandria database"}, "ground_state": {"method": "r²SCAN", "program": "dft", "energy_above_hull_meV_per_atom": 6, "magnetic_order": "ferromagnetic"}, "notes_on_the_results": {"notes": ["The remaining notes are on the crystal's structure and ground state.", "Without a U, the gap in r²SCAN of a compound with moments on an open d shell can be several times too narrow."]}, "run_times": {"this_property": ["r²SCAN single point with band energies, 6 runs (12 atoms, 128 k-points, spin-polarised): from 25 s (bands at 45 k-points) to 63 s (bands at 320 k-points) on 16 vCPUs (AMD EPYC), summing to 5.0 min.", "r²SCAN single point with band energies (12 atoms, 128 k-points, bands at 2 k-points, spin-polarised): 42 s on 4 vCPUs (AMD EPYC).", "BoltzTraP2, band interpolation and Boltzmann transport (12 atoms, 10 bands, 756 irreducible k-points): 20 s on 4 vCPUs (AMD EPYC).", "Together these used 83 vCPU-minutes."]}}